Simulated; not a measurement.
{"formula": "Ta5NbW6", "space_group": "Immm", "property": "Bader charges", "method": {"name": "r²SCAN, with Bader's analysis of the density", "program": "our DFT code", "known_error": "In our tests on over 100 crystals, our DFT code's and VASP's mean charges of an element differed by 0.01 e in the median, and by about 0.3 e at most, in perchlorates, where our DFT code's match a calculation with all the electrons."}, "notes": ["A Bader charge is not an oxidation state: in a salt it's usually smaller, and in an alloy it also counts how the atoms share the space.", "Our own script averages the atoms' charges, and gives any maximum of the density on a bond between two like atoms of a non-metal or metalloid to those atoms.", "Electrons between the atoms, as in an electride, count as an atom's unless the density has a maximum there.", "The values leave out spin–orbit coupling."], "structure": {"cell": {"a": 4.561, "b": 6.457, "c": 13.681}, "sites": [["Ta", "2a", 0, 0, 0], ["Ta", "4i", 0, 0, 0.3326], ["Ta", "4j", 0.5, 0, 0.1665], ["Nb", "2d", 0.5, 0, 0.5], ["W", "4h", 0, 0.2495, 0.5], ["W", "8l", 0, 0.2503, 0.1665]], "relaxed_in": "r²SCAN", "starting_structure": "a calculated one from the Alexandria database"}, "values": {"mean_charges_e": {"Ta": 0.68, "Nb": 0.73, "W": -0.69}, "mean_basin_volumes_Å3": {"Ta": 14.7, "Nb": 14.1, "W": 18.9}}, "ground_state": {"method": "r²SCAN", "program": "our DFT code", "energy_above_hull_meV_per_atom": 15, "magnetic_order": "none"}, "run_times": {"this_property": ["Our DFT code, r²SCAN single point with Bader charges (12 atoms, 480 k-points): 24 s on 16 vCPUs (AMD EPYC)."]}}